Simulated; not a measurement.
{"formula": "Cs3As2F9", "space_group": "P-3m1", "property": "phonon spectrum", "method": {"name": "harmonic phonons by finite displacements in r²SCAN", "program": "Our DFT code for the forces and phonopy 4.13 for the interpolation, with our own scripts for the force constants and sums", "known_error": "In our tests of r²SCAN, 11 of 136 crystals with a measured structure had an imaginary mode, and in 7 crystals whose lowest mode was at 20i to 73i cm⁻¹, VASP's lay within 9 cm⁻¹ of it."}, "notes": ["The force constants are from frozen waves at 4 distinct wavevectors, on a superlattice that is at least 13 Å across.", "The LO–TO splitting is from Born charges and ε∞ found by perturbation theory in our DFT code with r²SCAN.", "The optical frequencies at Γ are without the shift of the longitudinal modes.", "The zone's boundary is listed only where a wave doubles the cell.", "The dispersion's lines are in the reciprocal axes of the conventional cell, and run from Γ up to the wave that doubles the primitive cell. A point with * is interpolated, which is least sure for the lowest branches, and can make a real mode imaginary. At ζ = 0 the longitudinal modes have their shift for that direction.", "A negative frequency is an imaginary one.", "The remaining notes are on the crystal's structure and ground state.", "The gap of a halide in r²SCAN is typically 25 to 35% too narrow, by our tests."], "caution": "Some of these results are doubtful; see the notes after them.", "values": {"has_imaginary_modes": true, "most_imaginary_frequency_cm-1": -164, "most_imaginary_at": "A", "highest_frequency_cm-1": 557, "optical_frequencies_at_gamma_cm-1": [-161, -161, -46, 42, 45, 45, 46, 46, 57, 57, 59, 67, 67, 70, 70, 86, 94, 108, 108, 119, 119, 134, 173, 173, 211, 211, 250, 250, 253, 253, 284, 301, 304, 452, 452, 452, 452, 524, 550], "highest_longitudinal_frequency_at_gamma_cm-1": 557, "frequencies_at_zone_boundary_cm-1": {"A": [-164, -164, -47, 21, 21, 35, 36, 36, 43, 43, 53, 53, 67, 67, 67, 75, 75, 75, 76, 95, 110, 110, 118, 118, 134, 172, 172, 212, 212, 248, 248, 254, 254, 284, 307, 377, 447, 447, 458, 458, 554, 555], "M": [-154, -12, -2, 27, 29, 33, 39, 40, 43, 45, 47, 52, 57, 61, 62, 75, 77, 83, 86, 86, 99, 110, 121, 124, 146, 177, 178, 205, 221, 249, 250, 253, 277, 278, 303, 305, 445, 459, 460, 497, 529, 535], "L": [-150, -15, 13, 23, 29, 38, 38, 41, 44, 49, 54, 55, 56, 59, 61, 77, 78, 78, 82, 86, 102, 110, 121, 124, 143, 176, 177, 207, 220, 248, 254, 255, 264, 276, 297, 305, 452, 453, 469, 473, 540, 543]}, "dispersion_cm-1": {"(ζ, 0, 0)": {"ζ = 0": [-161, -110, -46, 0, 0, 0, 42, 45, 45, 46, 48, 57, 59, 66, 67, 70, 70, 86, 94, 94, 108, 113, 119, 119, 134, 173, 173, 211, 233, 249, 249, 253, 284, 301, 304, 311, 452, 452, 452, 503, 524, 550], "ζ = 1/4*": [-158, -81, -37, 14, 19, 34, 39, 43, 46, 46, 48, 54, 55, 60, 64, 72, 74, 85, 89, 91, 109, 109, 120, 127, 131, 175, 175, 208, 232, 249, 251, 253, 275, 293, 301, 308, 447, 455, 458, 500, 526, 544], "ζ = 1/2": [-154, -12, -2, 27, 29, 33, 39, 40, 43, 45, 47, 52, 57, 61, 62, 75, 77, 83, 86, 86, 99, 110, 121, 124, 146, 177, 178, 205, 221, 249, 250, 253, 277, 278, 303, 305, 445, 459, 460, 497, 529, 535]}, "(ζ, ζ, 0)": {"ζ = 0": [-161, -110, -46, 0, 0, 0, 42, 45, 45, 46, 48, 57, 59, 66, 67, 70, 70, 86, 94, 94, 108, 113, 119, 119, 134, 173, 173, 211, 233, 249, 249, 253, 284, 301, 304, 311, 452, 452, 452, 503, 524, 550], "ζ = 1/3*": [-144, -31, -31, 30, 36, 38, 38, 39, 39, 47, 47, 47, 60, 66, 66, 70, 81, 81, 81, 87, 105, 105, 121, 121, 162, 162, 190, 202, 232, 232, 250, 251, 278, 278, 304, 304, 452, 452, 458, 500, 531, 531], "ζ = 1/2": [-154, -12, -2, 27, 29, 33, 39, 40, 43, 45, 47, 52, 57, 61, 62, 75, 77, 83, 86, 86, 99, 110, 121, 124, 146, 177, 178, 205, 221, 249, 250, 253, 277, 278, 303, 305, 445, 459, 460, 497, 529, 535]}, "(0, 0, ζ)": {"ζ = 0": [-161, -161, -46, 0, 0, 0, 42, 45, 45, 46, 46, 57, 57, 59, 67, 67, 70, 70, 94, 108, 108, 108, 119, 119, 138, 173, 173, 211, 211, 249, 249, 253, 253, 286, 301, 383, 452, 452, 452, 452, 550, 557], "ζ = 1/4*": [-162, -162, -47, 13, 13, 29, 41, 41, 45, 45, 48, 55, 55, 65, 66, 66, 73, 73, 94, 97, 109, 109, 119, 119, 136, 172, 172, 211, 211, 249, 249, 254, 254, 285, 304, 380, 448, 448, 457, 457, 552, 556], "ζ = 1/2": [-164, -164, -47, 21, 21, 35, 36, 36, 43, 43, 53, 53, 67, 67, 67, 75, 75, 75, 76, 95, 110, 110, 118, 118, 134, 172, 172, 212, 212, 248, 248, 254, 254, 284, 307, 377, 447, 447, 458, 458, 554, 555]}}, "density_of_states": {"bin_width_cm-1": 40, "percent_of_modes": [10, 26, 12, 6, 5, 5, 11, 5, 1, 0, 0, 8, 1, 5], "percent_imaginary": 6.5}, "mean_frequency_cm-1": null, "zero_point_energy_meV_per_atom": null, "vibrational_entropy_J_per_K_mol_atoms": null, "isochoric_heat_capacity_J_per_K_mol_atoms": null}, "structure": {"cell": {"a": 6.69, "c": 7.683}, "sites": [["Cs", "1a", 0, 0, 0], ["Cs", "2d", "1/3", "2/3", 0.3247], ["As", "2d", "1/3", "2/3", 0.8372], ["F", "3e", 0.5, 0, 0], ["F", "6i", 0.2045, 0.7955, 0.6949]], "relaxed_in": "r²SCAN", "starting_structure": "a calculated one from the Alexandria database"}, "ground_state": {"method": "r²SCAN", "program": "our DFT code", "energy_above_hull_meV_per_atom": 38, "magnetic_order": "none"}, "notes_on_the_results": {"notes": ["There are imaginary modes at 4 of the 4 wavevectors that were calculated. The lowest calculated mode is 164i cm⁻¹ at A. It has 100% of its kinetic energy on F. F moves furthest. So the crystal would distort at 0 K, unless zero-point motion prevents it. Heat can make such a structure stable, which harmonic phonons can't show.", "The sums over the modes don't count as values, since they need every mode to be real. With every imaginary mode, which is 6.5% of all, taken as a real one of the same size, the sums over the zone give a mean frequency of 177 cm⁻¹, a zero-point energy of 32.9 meV per atom, and at 298 K an entropy of 40.1 and a heat capacity of 22.8 J/(K·mol of atoms). The lowest gap in the spectrum runs from 190 to 202 cm⁻¹."]}, "run_times": {"this_property": ["Our DFT code, r²SCAN single point, 15 runs (14 atoms, 48 k-points): 10 to 72 s each on 4 vCPUs, summing to 6.3 min.", "Our DFT code, r²SCAN single point, 33 runs (28 atoms, 24 k-points): 8 to 32 s each on 16 vCPUs, summing to 10 min.", "Our DFT code, r²SCAN DFPT permittivity and Born charges with their ground state (14 atoms, 36 k-points, further k-points of its own for the field's response): 6 s on 16 vCPUs (AMD EPYC).", "phonopy, phonon spectrum and thermal properties from given force constants (14 atoms): 3 s on 4 vCPUs (AMD EPYC).", "phonopy, phonon density of states from given force constants (14 atoms): 2 s on 4 vCPUs (AMD EPYC).", "phonopy, phonon dispersion from given force constants (14 atoms): 2 s on 4 vCPUs (AMD EPYC).", "Together these used 3.2 vCPU-hours."]}}